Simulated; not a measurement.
{"formula": "NiPt9Al2", "space_group": "P4/mmm", "property": "plasma frequency and Fermi velocity", "method": {"name": "r²SCAN", "program": "The DFT code and BoltzTraP2 26.3.1", "known_error": "In our tests on 28 metals, its plasma frequencies missed the measured ones by 13% in the median and were mostly too high, most of all in the magnets Fe and FeSn, at 1.7 and 2.6 times the measured."}, "notes": ["BoltzTraP2 interpolated the bands from 3678 irreducible k-points. The sums over the Fermi surface are at 300 K, without spin–orbit coupling. The plasma frequency is Drude's, unscreened. All electrons are taken to have one mean free path λ, which isn't calculated. Correlations that make electrons heavier are left out.", "These are the figures of the magnetic order that is given, and can change much with that order.", "The remaining notes are on the crystal's structure and ground state.", "r²SCAN can give a metal moments that are too large, or that the real one lacks, and can choose the wrong order."], "caution": "The crystal's structure or ground state is in some doubt; see the notes after the results.", "structure": {"cell": {"a": 3.879, "c": 11.643}, "sites": [["Ni", "1a", 0, 0, 0], ["Pt", "1c", 0.5, 0.5, 0], ["Pt", "2e", 0, 0.5, 0.5], ["Pt", "2h", 0.5, 0.5, 0.3332], ["Pt", "4i", 0, 0.5, 0.1658], ["Al", "2g", 0, 0, 0.3306]], "relaxed_in": "r²SCAN", "starting_structure": "a calculated one from the Alexandria database"}, "values": {"plasma_frequency_eV": 4.49, "rms_fermi_velocity_1e5_m_per_s": 3.51, "resistivity_times_mean_free_path_1e-16_ohm_m2": 9.6, "lowest_plasma_frequency_eV": 3.85, "highest_plasma_frequency_eV": 4.77, "resistivity_times_mean_free_path_along_best_axis_1e-16_ohm_m2": 8.52, "resistivity_times_mean_free_path_along_worst_axis_1e-16_ohm_m2": 12.9, "spin_polarisation_of_current_percent": 23}, "ground_state": {"method": "r²SCAN", "program": "dft", "energy_above_hull_meV_per_atom": 33, "magnetic_order": "ferromagnetic", "kind_of_order_is_decided_in_this_method": false}, "notes_on_the_results": {"notes": ["The plasma frequency is 4.77 eV in the ab plane and 3.85 along c, with a root mean square of 4.49.", "The resistivity times λ is 8.52 × 10⁻¹⁶ Ω m² in the ab plane and 12.9 along c, with a harmonic mean of 9.60.", "The mean plasma frequency is 3.52 eV for the majority spin and 2.78 eV for the minority spin, which add in squares. In these sums the two spins have 0.40 and 0.51 states per eV and atom, with root-mean-square velocities of 4.17 and 2.91 × 10⁵ m/s. With one relaxation time, the current's spin polarisation is 23%, in favour of the majority spin.", "The remaining notes are on the crystal's structure and ground state.", "The magnetic order is undecided, since the lowest states are too close to rank with confidence.", "A distortion to a lower symmetry shifts atoms by up to 0.02 Å, which is averaged out in the structure that is given."]}, "run_times": {"this_property": ["r²SCAN single point with band energies, 21 runs (12 atoms, 486 k-points, spin-polarised): from 21 s (bands at 90 k-points) to 2.2 min (bands at 408 k-points) on 16 vCPUs, summing to 25 min.", "BoltzTraP2, band interpolation and Boltzmann transport, 4 runs (12 atoms): from 6 s (20 bands, 90 irreducible k-points) to 16 s (22 bands, 1,356 irreducible k-points) on 4 vCPUs, summing to 42 s.", "BoltzTraP2, band interpolation and Boltzmann transport (12 atoms, 22 bands, 3,678 irreducible k-points): 58 s on 32 vCPUs (AMD EPYC).", "Together these used 7.2 vCPU-hours."]}}